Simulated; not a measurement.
{"formula": "SrRhPtSn2", "space_group": "P4/nmm", "property": "plasma frequency and Fermi velocity", "method": {"name": "r²SCAN", "program": "The DFT code and BoltzTraP2 26.3.1", "known_error": "In our tests on 28 metals, its plasma frequencies missed the measured ones by 13% in the median and were mostly too high, most of all in the magnets Fe and FeSn, at 1.7 and 2.6 times the measured."}, "notes": ["BoltzTraP2 interpolated the bands from 234 irreducible k-points. The sums over the Fermi surface are at 300 K, without spin–orbit coupling. The plasma frequency is Drude's, unscreened. All electrons are taken to have one mean free path λ, which isn't calculated. Correlations that make electrons heavier are left out."], "values": {"plasma_frequency_eV": 3.89, "rms_fermi_velocity_1e5_m_per_s": 5.95, "resistivity_times_mean_free_path_1e-16_ohm_m2": 20.2, "lowest_plasma_frequency_eV": 2.95, "highest_plasma_frequency_eV": 4.29, "resistivity_times_mean_free_path_along_best_axis_1e-16_ohm_m2": 16.2, "resistivity_times_mean_free_path_along_worst_axis_1e-16_ohm_m2": 40.3}, "structure": {"origin_choice": 2, "cell": {"a": 4.527, "c": 11.015}, "sites": [["Sr", "2c", 0.25, 0.25, 0.2446], ["Rh", "2a", 0.75, 0.25, 0], ["Pt", "2c", 0.25, 0.25, 0.6339], ["Sn", "2b", 0.75, 0.25, 0.5], ["Sn", "2c", 0.25, 0.25, 0.8781]], "relaxed_in": "r²SCAN", "starting_structure": "a calculated one from the Open Quantum Materials Database"}, "ground_state": {"method": "r²SCAN", "program": "dft", "energy_above_hull_meV_per_atom": 0, "magnetic_order": "none"}, "notes_on_the_results": {"notes": ["The plasma frequency is 4.29 eV in the ab plane and 2.95 along c, with a root mean square of 3.89. On their own k-mesh, these sums have 0.37 states per eV and atom at the Fermi level.", "The resistivity times λ is 16.2 × 10⁻¹⁶ Ω m² in the ab plane and 40.3 along c, with a harmonic mean of 20.2."]}, "run_times": {"this_property": ["r²SCAN single point with band energies (10 atoms, 196 k-points, bands at 42 k-points): 19 s on 4 vCPUs (AMD EPYC).", "r²SCAN single point with band energies, 4 runs (10 atoms, 196 k-points): from 11 s (bands at 234 k-points) to 19 s (bands at 320 k-points) on 16 vCPUs (AMD EPYC), summing to 59 s.", "BoltzTraP2, band interpolation and Boltzmann transport, 3 runs (10 atoms, 9 bands): from 5 s (42 irreducible k-points) to 5 s (234 irreducible k-points) on 4 vCPUs (Intel Xeon), summing to 15 s.", "Together these used 18 vCPU-minutes."]}}